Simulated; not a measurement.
{"formula": "C14H6S4", "space_group": "C2/c", "property": "refractive index and optical absorption", "method": {"name": "r²SCAN+rVV10 by independent particles, moved to HSE06's gap, without excitons, local fields, phonons or spin–orbit coupling", "program": "dft", "known_error": "In our tests on three crystals of molecules or rare-gas atoms the refractive index was 6 to 9% too high, partly because their relaxed cells are denser than the measured ones."}, "notes": ["Local fields, which are strong in a molecule or a molecular ion, would lower the index most along its bonds, and can halve the birefringence.", "The onsets rest on HSE06's gap, which is too narrow in such crystals, and leave out excitons, which lower a real edge and so take back much of that error, or reverse it. In our two tests, that gap lay 0.3 and 0.4 eV above the measured edge of absorption.", "Coordinates of k are in the reciprocal axes of the conventional cell.", "The remaining notes are on the crystal's structure and ground state.", "In a crystal of molecules, the gap in r²SCAN+rVV10 was typically 35 to 45% narrower than by G₀W₀ in our tests."], "values": {"refractive_index_at_long_wavelengths": 2.13, "electronic_permittivity": 4.53, "refractive_index_at_589_nm": 2.31, "refractive_index_at_589_nm_by_polarisation": {"along b": 2.16, "at 11° from c": 2.3, "at 17° from a": 2.46}, "birefringence_at_long_wavelengths": 0.25, "birefringence_at_589_nm": 0.305, "abbe_number": 5.9, "onset_of_direct_absorption_at_1_per_μm_eV": 2.89, "onset_above_band_gap_eV": 0.05, "onset_of_direct_absorption_at_10_per_μm_eV": 2.92, "direct_absorption_at_589_nm_per_μm": 0, "efficiency_of_an_ideal_solar_cell_0.5_μm_thick_by_direct_absorption_percent": 5.8}, "structure": {"cell": {"a": 18.337, "b": 4.309, "c": 14.78, "beta": 95.96}, "sites": [["C", "8f", 0.0273, 0.0728, 0.4155], ["C", "8f", 0.0394, 0.1939, 0.0632], ["C", "8f", 0.0658, 0.1188, 0.9785], ["C", "8f", 0.09, 0.3937, 0.1143], ["C", "8f", 0.1516, 0.4693, 0.0719], ["C", "8f", 0.1768, 0.2648, 0.7059], ["C", "8f", 0.2013, 0.3328, 0.6237], ["H", "8f", 0.0481, 0.1292, 0.3514], ["H", "8f", 0.2031, 0.1196, 0.7592], ["H", "8f", 0.2521, 0.2442, 0.6026], ["S", "8f", 0.094, 0.4372, 0.7199], ["S", "8f", 0.1506, 0.2921, 0.9662]], "relaxed_in": "r²SCAN+rVV10", "starting_structure": "a measured one from the Crystallography Open Database"}, "ground_state": {"method": "r²SCAN+rVV10", "program": "dft", "energy_above_hull_meV_per_atom": 196, "magnetic_order": "none"}, "notes_on_the_results": {"notes": ["Every transition is moved up by 0.55 eV, which makes the least direct gap 2.89 eV, as in HSE06. The band gap in HSE06 is 2.84 eV, and without phonons nothing is absorbed between the two.", "The transition across r²SCAN+rVV10's least direct gap, at the zone-boundary point k = (0.5, 0.5, 0), is weak: its Kane energy 2|p|²/m is 0.63 eV, as a mean over polarisations. The first transition at that point whose mean Kane energy is 1 eV or more lies 0.04 eV higher. But absorption is strong just above that gap, so the transition across the least direct gap doesn't describe the edge.", "Some polarisation reaches 1 per μm at 2.89 eV, and at 3.32 eV all of them do, a spread of 0.43 eV. The first polarisation lies at 19° from a and the last at 6° from c, 83° apart.", "Up to 10 eV, the mean ε₂, smoothed by 0.1 eV, has 6 peaks, of which the lowest in energy and the most prominent are 4.0 at 3.1 eV, 4.7 at 3.7 eV, 3.2 at 5.0 eV and 3.5 at 7.0 eV.", "Sunlight (AM1.5G) offers 2.8 mA/cm² above the band gap of 2.84 eV, of which a film 500 nm thick on a mirror, with no reflection at its front, absorbs 2.5. With only the radiative loss of a perfect absorber with that gap, a film's efficiency would be 5.8%."]}, "run_times": {"this_property": ["HSE06 single point with band energies (48 atoms, 20 k-points, bands at 4 k-points): 32 s on 32 vCPUs (AMD EPYC).", "r²SCAN+rVV10 single point with independent-particle optics (48 atoms, 40 k-points, 217 bands, k·p interpolation between the k-points): 48 s on 16 vCPUs (AMD EPYC).", "r²SCAN+rVV10 single point with independent-particle optics (48 atoms, 40 k-points, 1 k-point for the optics, 65 empty bands): 24 s on 16 vCPUs (AMD EPYC).", "Together these used 36 vCPU-minutes."]}}